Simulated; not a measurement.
{"formula": "Y3Ir4P4", "space_group": "Immm", "property": "optical response and colour of a metal", "method": {"name": "r²SCAN", "program": "dft", "known_error": "In our tests on 21 metals, its reflectance near 633 nm missed the measured one by 4 percentage points in the median, but by 19 to 28 in copper, TiN and AuAl₂, and in an earlier test by 38 in VN."}, "notes": ["The spectrum is that of independent particles, without local fields or spin–orbit coupling. The free electrons' damping isn't calculated, but taken as 0.1 eV. The transitions between bands are smeared by 0.1 eV, and their lifetimes, which would smooth peaks and dips, are left out.", "A reflectance is a flat surface's at normal incidence, and the colour is that of its mirror reflection in daylight. They and ε are means over polarisations. The film is free-standing and has that mean ε, and the sunlight is AM1.5G. The sphere is far smaller than the wavelength, and a value for a range is a mean over photon energy.", "The lowest plasmon is taken as the first energy at which ε₁ rises through zero with an ε₂ under 2, or under 5 if that zero is sharp. The strongest peak of energy loss can lie far higher. Over 8 eV ε₁ often grazes zero, so the plasmon can be many eV wide, and another zero could have counted. Its energy hasn't been tested against measurement."], "structure": {"cell": {"a": 3.931, "b": 4.049, "c": 23.795}, "sites": [["Y", "2a", 0, 0, 0], ["Y", "4j", 0.5, 0, 0.3543], ["Ir", "4i", 0, 0, 0.2456], ["Ir", "4j", 0.5, 0, 0.0951], ["P", "4i", 0, 0, 0.4507], ["P", "4j", 0.5, 0, 0.1912]], "relaxed_in": "r²SCAN", "starting_structure": "a guess, made by putting other elements into another crystal's structure, and relaxing or resizing it with learned potentials"}, "values": {"unscreened_plasma_energy_of_free_electrons_eV": 2.63, "least_unscreened_plasma_energy_over_polarisations_eV": 1.73, "polarisation_of_plasmon_and_onset": "along a", "lowest_plasmon_eV": 19.72, "interband_onset_eV": null, "reflectance_percent": {"450 nm": 42, "550 nm": 41, "633 nm": 43, "650 nm": 43}, "permittivity_at_633_nm": {"ε1": 8.5, "ε2": 15}, "interband_ε2": {"0.5 eV": 37, "0.75 eV": 22, "1 eV": 20, "1.25 eV": 16, "1.5 eV": 17, "2 eV": 14, "3 eV": 13, "5 eV": 9.9}, "colour_CIELAB": {"L*": 71, "a*": 1, "b*": 1, "C*": 1}, "sunlight_absorbed_by_an_opaque_piece_percent": 55, "daylight_through_a_10_nm_film_percent": 31, "width_of_hyperbolic_range_eV": 0.0, "absorption_of_a_small_sphere_in_water_um2_per_um3": {"400 to 700 nm": 11, "700 to 1350 nm": 5.6}, "mean_interband_ε2_from_800_to_2500_nm": 21}, "ground_state": {"method": "r²SCAN", "program": "dft", "energy_above_hull_meV_per_atom": 18, "magnetic_order": "none"}, "notes_on_the_results": {"notes": ["The free electrons' plasma energy is 2.63 eV (3.1 along a, 2.8 along b and 1.7 along c). The plasmon is given for light polarised along a, where the crystal conducts best. That polarisation's ε₁ first rises through zero at 0.61 eV, but with an ε₂ of 17 that is too damped to count as a plasmon. The lowest zero that is sharp, or has little loss, is the plasmon at 19.72 eV.", "Up to 8 eV, the mean ε₂ of the transitions between bands has a local peak of 37 at 0.5 eV. For light polarised along a, the ε₂ of the transitions between bands is already over 1 at 0.3 eV, the lowest energy that is looked at, so no onset is given. A clear window, in which it stays under 1 just above the plasmon, is looked for only where the plasmon lies under 5 eV.", "At 633 nm, depending on the polarisation, it reflects 39% along a, 45% along b and 45% along c, a contrast of 5 points by the unrounded values.", "The absorption of a small sphere of it in water has no strong, clear peak between 0.5 and 5 eV, but rises to 40 μm² per μm³ by 5 eV. The sphere's plasmon needs ε₁ near −3.5 and a small ε₂.", "From 5.77 eV to 8 eV, the highest that is looked at, ε₁ is negative for one polarisation and positive for another, and that is the widest of several such stretches. But to count as hyperbolic it has to be larger in size than ε₂ in both, and no such range is 0.05 eV wide. Within that stretch it comes nearest at 6.96 eV, where ε is 1.3 + 7.9i along a, −0.22 + 7.9i along b and −1.3 + 8.7i along c."]}, "run_times": {"this_property": ["r²SCAN single point with independent-particle optics (11 atoms, 324 k-points, 162-point k-mesh for the optics, 155 bands, k·p interpolation between the k-points): 2.3 min on 4 vCPUs (AMD EPYC)."]}}